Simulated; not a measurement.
{"formula": "EuGe2I6", "space_group": "C2/m", "property": "refractive index and optical absorption", "method": {"name": "r²SCAN+rVV10 by independent particles, moved to HSE06's gap, without excitons, local fields, phonons or spin–orbit coupling", "program": "dft", "known_error": "In our test on PbTe, whose gap spin–orbit coupling nearly closes, this method falsely made it a solar cell of 28% efficiency."}, "notes": ["Spin–orbit coupling, which is left out, may change the gap and this spectrum.", "The onsets share the error of HSE06's gap. In our tests on three rock-salt chalcogenides of divalent europium, HSE06's gap was 1 to 1.5 eV narrower than the measured one, and we have no test on its other compounds.", "Coordinates of k are in the reciprocal axes of the conventional cell.", "The remaining notes are on the crystal's structure and ground state.", "r²SCAN can make the volume of a compound of divalent Eu 5% too small.", "r²SCAN puts europium's filled 4f states too high, so the real gap may be much wider than r²SCAN's.", "The ground state's two gaps alone don't show whether spin–orbit coupling has inverted the bands.", "With spin–orbit coupling a gap in r²SCAN+rVV10 is usually too narrow, unless the bands are inverted, so it needn't be nearer the real one than the gap without.", "r²SCAN+rVV10 can choose the wrong magnetic order, or give one to a crystal that really has none."], "caution": "Some of these results are doubtful; see the notes after them.", "values": {"refractive_index_at_long_wavelengths": 2.28, "electronic_permittivity": 5.21, "refractive_index_at_589_nm": 2.4, "refractive_index_at_589_nm_by_polarisation": {"at 35° from c": 2.32, "at 47° from a": 2.42, "along b": 2.47}, "birefringence_at_long_wavelengths": 0.107, "birefringence_at_589_nm": 0.15, "abbe_number": null, "onset_of_direct_absorption_at_1_per_μm_eV": 2.69, "onset_above_band_gap_eV": 0.46, "onset_of_direct_absorption_at_10_per_μm_eV": 4.78, "direct_absorption_at_589_nm_per_μm": 0, "efficiency_of_an_ideal_solar_cell_0.5_μm_thick_by_direct_absorption_percent": 9.7}, "structure": {"cell": {"a": 18.599, "b": 4.348, "c": 8.746, "beta": 101.82}, "sites": [["Eu", "2a", 0, 0, 0], ["Ge", "4i", 0.33, 0, 0.66], ["I", "4i", 0.1766, 0, 0.1026], ["I", "4i", 0.1671, 0, 0.5792], ["I", "4i", 0.4978, 0, 0.732]], "relaxed_in": "r²SCAN+rVV10", "starting_structure": "a guess, made by putting other elements into another crystal's structure, and relaxing or resizing it with learned potentials"}, "ground_state": {"method": "r²SCAN+rVV10", "program": "dft", "energy_above_hull_meV_per_atom": 17, "magnetic_order": "ferromagnetic", "kind_of_order_is_decided_in_this_method": false}, "notes_on_the_results": {"notes": ["Spin–orbit coupling takes much of r²SCAN+rVV10's gap, so this spectrum, which lacks it, may be far from the real one.", "Every transition is moved up by 1.81 eV, which makes the least direct gap 2.24 eV, as in HSE06. That is also its band gap.", "The transition across r²SCAN+rVV10's least direct gap, at the zone-boundary point k = (0, 0, 0.5), is forbidden or nearly so: its Kane energy 2|p|²/m is under 0.01 eV. The first transition at that point whose mean Kane energy is 1 eV or more lies 2.25 eV higher.", "Direct absorption that is under 1 per μm, but can still matter in a thick piece, begins at the least direct gap of 2.24 eV.", "Some polarisation reaches 1 per μm at 2.51 eV, and at 2.97 eV all of them do, a spread of 0.45 eV. The first polarisation lies along b and the last at 28° from a, 90° apart.", "Up to 9 eV, the mean ε₂, smoothed by 0.1 eV, has peaks of 0.75 at 3.2 eV and 13 at 5.9 eV.", "The mean index rises by 0.1083 from 656 to 486 nm, for an Abbe number of 12.9, which doesn't count, since the crystal absorbs at or near those wavelengths.", "Sunlight (AM1.5G) offers 10.0 mA/cm² above the band gap of 2.24 eV, of which a film 500 nm thick on a mirror, with no reflection at its front, absorbs 5.5. With only the radiative loss of a perfect absorber with that gap, a film's efficiency would be 9.7%. That is as uncertain as the absorption near the edge.", "The shift exceeds the gap that it corrects, so the strength of the absorption near the edge is uncertain. Where that absorption is strong, the index is uncertain too, even at long wavelengths. In a magnet one shift for all transitions is crude, and those within an ion's own shell, which colour many such crystals, are missing. Local fields would lower the index and the absorption most for light polarised perpendicular to its layers. In our tests on four layered semiconductors, that index less the one within the layers was 0.2 to 0.6 too high, so a large birefringence may be half the real one, and a small one many times too small or of the wrong sign. If p, d or f levels of I form a band edge, spin–orbit coupling mixes them, which can brighten a weak or forbidden transition, though not one that parity forbids, and can shrink the spread between polarisations. r²SCAN+rVV10 misplaces the f levels of Eu, so the transitions from or to them are unreliable.", "The remaining notes are on the crystal's structure and ground state.", "The magnetic order is undecided, since the lowest states are too close to rank with confidence."]}, "run_times": {"this_property": ["HSE06 single point with band energies (9 atoms, 25 k-points, bands at 6 k-points, spin-polarised): 60 s on 16 vCPUs (Intel Xeon).", "r²SCAN+rVV10 single point with independent-particle optics (9 atoms, 120 k-points, 148 bands, k·p interpolation between the k-points, spin-polarised): 1.9 min on 16 vCPUs (Intel Xeon).", "r²SCAN+rVV10 single point with independent-particle optics (9 atoms, 120 k-points, 1 k-point for the optics, 25 empty bands, spin-polarised): 1.9 min on 16 vCPUs (Intel Xeon).", "Together these used 77 vCPU-minutes."]}}